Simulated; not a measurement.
{"formula": "Sr7Ir4O19", "space_group": "P-1", "property": "vacancy", "of": {"defect": "O vacancy", "site": ["O", "2i", 0.1849, 0.397, 0.1108], "charge": 0}, "method": {"name": "r²SCAN supercell, relaxed in a fixed cell", "program": "dft", "known_error": "In 25 pure metals the vacancy's energy was 0.3 eV from the measured one on average and up to 1.1 eV off, and O's in twelve oxides 0.8 eV and up to 1.9; no alloy or metallic compound was checked, and of magnetic compounds only two oxides, whose O vacancies were 0.3 and 0.9 eV too high."}, "notes": ["It is in an antiferromagnetic supercell of 120 atoms that repeats every 11.1 Å.", "In the compound the chemical potential of O is at most its element's, and wherever it is lower, the vacancy costs less by as much.", "Only the neutral defect was calculated, though in a crystal with a gap a charged one may cost less.", "An element's sites are numbered in the order in which the structure lists them.", "The values leave out spin–orbit coupling.", "The remaining notes are on the crystal's structure and ground state.", "With spin–orbit coupling a gap in r²SCAN is usually too narrow, so it needn't be nearer the real one than the gap without.", "The magnetic orders were compared without spin–orbit coupling, which is strong on Ir, and can change which is lowest.", "r²SCAN can choose the wrong magnetic order, or give one to a crystal that really has none."], "caution": "The crystal's structure or ground state is in some doubt; see the notes after the results.", "structure": {"cell": {"a": 5.528, "b": 7.363, "c": 10.489, "alpha": 97.71, "beta": 90.8, "gamma": 111.53}, "sites": [["Sr", "1a", 0, 0, 0], ["Sr", "2i", 0.087, 0.1628, 0.6634], ["Sr", "2i", 0.2887, 0.5845, 0.9095], ["Sr", "2i", 0.3593, 0.7116, 0.5433], ["Ir", "2i", 0.1695, 0.3376, 0.2801], ["Ir", "2i", 0.4698, 0.9328, 0.179], ["O", "1d", 0.5, 0, 0], ["O", "2i", 0.0072, 0.4964, 0.663], ["O", "2i", 0.1179, 0.2138, 0.4369], ["O", "2i", 0.1248, 0.7696, 0.1323], ["O", "2i", 0.1607, 0.8851, 0.7872], ["O", "2i", 0.1849, 0.397, 0.1108], ["O", "2i", 0.3755, 0.1695, 0.2162], ["O", "2i", 0.3975, 0.2619, 0.8739], ["O", "2i", 0.4524, 0.9084, 0.3546], ["O", "2i", 0.4909, 0.5245, 0.3465]], "relaxed_in": "r²SCAN", "starting_structure": "a guess, made by putting other elements into another crystal's structure, and relaxing or resizing it with learned potentials"}, "values": {"formation_energy_with_its_atom_put_in_its_element_eV": 2.03, "the_same_with_no_atom_moved_eV": 2.97, "element_as": "O₂ molecules", "change_of_net_moment_muB": 0.0}, "ground_state": {"method": "r²SCAN", "program": "dft", "energy_above_hull_meV_per_atom": 0, "magnetic_order": "antiferromagnetic"}, "notes_on_the_results": {"notes": ["Of the sites that DFT relaxed, the cheapest is O6.", "Relaxing moves the nearest atom, Ir, by 0.18 Å outwards.", "The crystal's gap in r²SCAN is 0.77 eV, and the vacancy leaves 2.0 electrons in it, about 0.4 eV above the valence band. Further filled levels lie up to about 0.2 eV above the valence band.", "The vacancy is set against the supercell relaxed without it, which lies 0.04 eV under the undistorted crystal. A learned potential (PET-OMat) gave DFT its first guesses, and found no other low minimum by pushing the atoms around this vacancy. From the undistorted crystal, DFT reached the same energy. Also relaxed: O8 from its first guess, 0.40 eV higher (its largest move is O's 0.70 Å, its shortest new contact is O–Sr at 2.64 Å and its highest filled level lies about 0.5 eV above the valence band); O8 from the undistorted crystal, 0.44 eV higher (its largest move is O's 0.68 Å, its shortest new contact is O–Sr at 2.64 Å and its highest filled level lies about 0.4 eV above the valence band); O4, 0.51 eV higher (its largest move is O's 0.62 Å, its shortest new contact is O–Sr at 2.64 Å and its highest filled level lies about 0.4 eV above the valence band); O10, 0.55 eV higher; O2 from the undistorted crystal, 0.56 eV higher; O2 from its first guess, 0.63 eV higher; O3, 0.72 eV higher; O1, 0.74 eV higher; O5 from the undistorted crystal, 0.75 eV higher; O7 from the undistorted crystal, 1.00 eV higher. A further site was relaxed only with that potential, which puts O9 higher, though it can misrank them.", "The remaining notes are on the crystal's structure and ground state.", "The crystal's relaxation began in space group C2/m with 30 atoms in the primitive cell, and didn't keep that symmetry.", "The ground state's band edges weren't searched for again with spin–orbit coupling, so its gap with that may be too wide.", "Without a U, the gap in r²SCAN of a compound with moments on an open d shell can be several times too narrow."]}, "run_times": {"this_property": ["The learned potential PET-OMat, relaxations of a supercell with a vacancy (119 atoms, 10 defect positions): 5.3 min on 16 vCPUs (Intel Xeon).", "r²SCAN relaxation in a fixed cell, 19 runs (8 k-points, spin-polarised): from 3.4 min (119 atoms, 8 steps) to 9.3 min (119 atoms, 20 steps) on 16 vCPUs, summing to 1.7 h.", "r²SCAN single point, 16 runs (spin-polarised): from 21 s (60 atoms, 16 k-points) to 7.4 min (119 atoms, 32 k-points) on 16 vCPUs, summing to 39 min.", "Together these used 39 vCPU-hours.", "Its runs, timed or not, include those on the perfect crystal, but not any shared ones behind its element's energy."]}}